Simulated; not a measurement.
{"formula": "Ca2Co12P7", "space_group": "P-6", "property": "magnetic ground state among collinear orders", "method": {"name": "r²SCAN", "program": "dft", "known_error": "On metals of V to Ni other than oxides and halides in our tests, it told rightly whether a magnet has a net moment or is an antiferromagnet in 82 of 96, made strong magnets' net moments 14% too large on average, and gave moments to 13 of 22 that have no magnetic order. Its competing phases and elements may have used one too. Put on one zero, their energies agreed within 0.13 meV per atom in nine of ten, but about one magnetic run in fifty ended in another state."}, "notes": ["The moments are spins alone, and a site's is that within a sphere whose radius is about 0.4 of its atom's shortest bond.", "A label such as Co1 counts that element's sites, in the structure's order.", "The polarisation is averaged over about 0.1 eV.", "Moments that are too large can reverse the polarisation's sign, as they do in iron.", "In our tests r²SCAN made most magnetic metals' net moments too large, a few by over half. A weak moment can be several times too large, and even a large one may not be real."], "caution": "Some of these results are doubtful; see the notes after them.", "values": {"magnetic_order": "ferromagnetic", "kind_of_order_is_decided_in_this_method": true, "net_moment_μB_per_formula_unit": 7.54, "magnetisation_T": 0.35, "site_moments_μB": {"Co1": 0.78, "Co2": 0.46, "Co3": 0.18, "Co4": 1.36}, "spin_polarisation_at_fermi_level_percent": 45, "list_of_orders": [{"order": "parallel spins", "energy_meV_per_magnetic_atom": 0}, {"order": "spins opposed in none of the Co2–Co4 pairs at 2.63 Å, none of the Co4–Co4 pairs at 3.59 Å and 2/3 of the Co1–Co2 pairs at 3.72 Å", "energy_meV_per_magnetic_atom": 22}, {"order": "spins opposed in 1/4 of the Co2–Co4 pairs at 2.63 Å, none of the Co4–Co4 pairs at 3.59 Å and half of the Co1–Co2 pairs at 3.72 Å (0.2 to 1.4 μB on only 8/9 of the Co)", "energy_meV_per_magnetic_atom": 48}]}, "structure": {"cell": {"a": 8.929, "c": 3.592}, "sites": [["Ca", "1a", 0, 0, 0], ["Ca", "1d", "1/3", "2/3", 0.5], ["Co", "3j", 0.093, 0.391, 0], ["Co", "3j", 0.3938, 0.2166, 0], ["Co", "3k", 0.0505, 0.7647, 0.5], ["Co", "3k", 0.5476, 0.1246, 0.5], ["P", "1e", "2/3", "1/3", 0], ["P", "3j", 0.0794, 0.6347, 0], ["P", "3k", 0.264, 0.0428, 0.5]], "relaxed_in": "r²SCAN", "starting_structure": "a measured one from the Crystallography Open Database"}, "ground_state": {"method": "r²SCAN", "program": "dft", "energy_above_hull_meV_per_atom": 0}, "notes_on_the_results": {"notes": ["By their coarse meshes of k-points, the list's energies can be several meV off.", "This is the lowest state found from 14 collinear starts. The list's distances and energies, per magnetic atom, are from rougher runs with fewer k-points, on the structure relaxed from parallel spins. With the two compared states relaxed and with the full k-points, the best other state lies 22 meV per magnetic atom higher. The list leaves out further states, from +65 up. The atoms that count as magnetic here are half of the Co."]}}